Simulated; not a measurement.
{"formula": "Tl2Np2O7", "space_group": "C2/m", "property": "magnetic ground state among collinear orders", "method": {"name": "r²SCAN", "program": "dft", "known_error": "On compounds of Ce, Yb and the actinides in our tests, it told rightly whether a magnet has a net moment or is an antiferromagnet in 29 of 41, and gave moments to 30 of 43 that have no magnetic order."}, "notes": ["The moments are spins alone, and a site's is that within a sphere whose radius is about 0.4 of its atom's shortest bond.", "A label such as O2 counts that element's sites, in the structure's order.", "The values with spin–orbit coupling rest on a further run, with no atom moved and the spins started along c. All the others leave it out. A small change in an actinide's spin doesn't show that the coupling matters little.", "A partly filled 5f shell has several states in r²SCAN, and a calculation can end in one that is up to 0.1 eV per atom above the lowest, with another gap and another ranking of the magnetic orders.", "The moments on neptunium are the spins alone, without the orbital moment, which opposes the spin and is usually as large or larger. The real moments on neptunium, and their order, may be quite different, or they may vanish.", "r²SCAN puts the filled 5f levels of neptunium too high and the empty ones too low, so the real gap may be much wider than r²SCAN's, as it was by 1.5 to 2 eV in our tests of three dioxides.", "The ground state's two gaps alone don't show whether spin–orbit coupling has inverted the bands.", "With spin–orbit coupling a gap in r²SCAN is usually too narrow, unless the bands are inverted, so it needn't be nearer the real one than the gap without."], "caution": "Some of these results are doubtful; see the notes after them.", "values": {"magnetic_order": "antiferromagnetic", "kind_of_order_is_decided_in_this_method": true, "net_moment_μB_per_formula_unit": 0.0, "site_moments_μB": {"Np": [0.86, -0.86], "O2": [0.04, -0.04], "O3": [0.04, -0.04]}, "with_spin_orbit": {"sizes_of_spin_moments_μB": {"Np": 0.8}}, "without_it_on_the_same_k_points": {"sizes_of_spin_moments_μB": {"Np": 0.86}}, "list_of_orders": [{"order": "the ground state's order (spins opposed in all of the Np–Np pairs at 3.58 Å, all at 4.24 Å, none at 4.35 Å and all at 6.52 Å)", "energy_meV_per_magnetic_atom": -7.5}, {"order": "spins opposed in all of the Np–Np pairs at 3.58 Å, all at 4.24 Å, none at 4.35 Å and none at 6.52 Å", "energy_meV_per_magnetic_atom": -7.4}, {"order": "spins opposed in half of the Np–Np pairs at 3.58 Å, all at 4.24 Å, all at 4.35 Å and none at 6.52 Å", "energy_meV_per_magnetic_atom": -5.6}, {"order": "spins opposed in half of the Np–Np pairs at 3.58 Å, all at 4.24 Å, all at 4.35 Å and all at 6.52 Å", "energy_meV_per_magnetic_atom": -5.6}, {"order": "parallel spins", "energy_meV_per_magnetic_atom": 0}]}, "structure": {"cell": {"a": 14.15, "b": 4.355, "c": 6.796, "beta": 111.45}, "sites": [["Tl", "4i", 0.3884, 0, 0.555], ["Np", "4i", 0.1492, 0, 0.9965], ["O", "2a", 0, 0, 0], ["O", "4i", 0.101, 0, 0.7078], ["O", "4i", 0.2007, 0, 0.2899], ["O", "4i", 0.3092, 0, 0.0037]], "relaxed_in": "r²SCAN", "starting_structure": "a calculated one, made by putting other elements into a structure from the Materials Project or the Crystallography Open Database and relaxing it with the learned potential PET-OMat"}, "ground_state": {"method": "r²SCAN", "program": "dft", "energy_above_hull_meV_per_atom": 33}, "notes_on_the_results": {"notes": ["By their coarse meshes of k-points, the list's energies can be several meV off.", "The crystal lies 33 meV per atom above another structure of this formula, one built by analogy with a form of K₂Np₂O₇, in space group Imma.", "Spins are opposed in all of the Np–Np pairs at 3.58 Å and in all at 4.24 Å. The spins form alternating (100) layers, 2.7 to 3.9 Å apart. The pairs that O bridges at over 140° are Np–O–Np at 4.24 Å (180°), all opposed; and Np–O–Np at 4.35 Å (150°), all parallel.", "This is the lowest state found from 13 collinear starts. The list's distances and energies, per Np, are from rougher runs with fewer k-points, on the structure relaxed from parallel spins. With the two compared states relaxed and with the full k-points, this state lies 7.5 meV per Np below parallel spins. The list leaves out further states, from −4.2 up."]}}